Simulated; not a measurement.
{"formula": "Ta4MnGe", "space_group": "P4/mcc", "property": "magnetic ground state among collinear orders", "method": {"name": "r²SCAN", "program": "dft", "known_error": "On metals of V to Ni other than oxides and halides in our tests, it told rightly whether a magnet has a net moment or is an antiferromagnet in 82 of 96, made strong magnets' net moments 14% too large on average, and gave moments to 13 of 22 that have no magnetic order. Its competing phases and elements may have used any of our builds. Put on one zero, their energies agreed within 0.13 meV per atom in nine of ten, but about one magnetic run in fifty ended in another state."}, "notes": ["The moments are spins alone, and a site's is that within a sphere whose radius is about 0.4 of its atom's shortest bond.", "The values with spin–orbit coupling rest on a further run, with no atom moved and the spins started along c. All the others leave it out.", "Plain r²SCAN's moments in the antiferromagnetic metals that we tested were about right where the measured ones are large, but 1 to 2 μB too high where those are about 2 μB or less. Plain r²SCAN also gives moments, small or large, to many metals that have no magnetic order."], "caution": "Some of these results are doubtful; see the notes after them.", "values": {"magnetic_order": "antiferromagnetic", "kind_of_order_is_decided_in_this_method": true, "net_moment_μB_per_formula_unit": 0.0, "site_moments_μB": {"Ta": [0.06, -0.06], "Mn": [1.99, -1.99]}, "with_spin_orbit": {"sizes_of_spin_moments_μB": {"Mn": 1.96}}, "without_it_on_the_same_k_points": {"sizes_of_spin_moments_μB": {"Mn": 1.99}}, "list_of_orders": [{"order": "the ground state's order (spins opposed in none of the Mn–Mn pairs at 2.55 Å and all at 6.25 Å)", "energy_meV_per_magnetic_atom": -17.3}, {"order": "parallel spins", "energy_meV_per_magnetic_atom": 0}, {"order": "spins opposed in none of the Mn–Mn pairs at 2.55 Å and half at 6.25 Å", "energy_meV_per_magnetic_atom": 2.4}, {"order": "spins opposed in half of the Mn–Mn pairs at 2.55 Å and half at 6.25 Å", "energy_meV_per_magnetic_atom": 99}, {"order": "spins opposed in all of the Mn–Mn pairs at 2.55 Å and none at 6.25 Å (1.4 μB on Mn)", "energy_meV_per_magnetic_atom": 211}]}, "structure": {"cell": {"a": 6.248, "c": 5.104}, "sites": [["Ta", "8m", 0.1491, 0.3309, 0], ["Mn", "2a", 0, 0, 0.25], ["Ge", "2c", 0.5, 0.5, 0.25]], "relaxed_in": "r²SCAN", "starting_structure": "a calculated one from the Alexandria database"}, "ground_state": {"method": "r²SCAN", "program": "dft", "energy_above_hull_meV_per_atom": 83}, "notes_on_the_results": {"notes": ["By their coarse meshes of k-points, the list's energies can be several meV off.", "Spins are parallel out to 5.10 Å, and opposed in all of the Mn–Mn pairs at 6.25 Å and in all at 6.75 Å. The spins form alternating (110) layers, 4.4 Å apart.", "This is the lowest state found from 15 collinear starts. The list's distances and energies, per Mn, are from rougher runs with fewer k-points, on the structure relaxed from parallel spins. With the two compared states relaxed and with the full k-points, this state lies 21 meV per Mn below parallel spins. The list leaves out further states, from +107 up."]}}